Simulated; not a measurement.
{"formula": "Na2AuZn3", "space_group": "R-3m", "property": "plasma frequency and Fermi velocity", "method": {"name": "r²SCAN", "program": "The DFT code and BoltzTraP2 26.3.1", "known_error": "In our tests on 28 metals, its plasma frequencies missed the measured ones by 13% in the median and were mostly too high, most of all in the magnets Fe and FeSn, at 1.7 and 2.6 times the measured."}, "notes": ["BoltzTraP2 interpolated the bands from 198 irreducible k-points. The sums over the Fermi surface are at 300 K, without spin–orbit coupling. The plasma frequency is Drude's, unscreened. All electrons are taken to have one mean free path λ, which isn't calculated. Correlations that make electrons heavier are left out."], "caution": "The crystal's structure or ground state is in some doubt; see the notes after the results.", "values": {"plasma_frequency_eV": 6.52, "rms_fermi_velocity_1e5_m_per_s": 8.32, "resistivity_times_mean_free_path_1e-16_ohm_m2": 10.6, "lowest_plasma_frequency_eV": 6.34, "highest_plasma_frequency_eV": 6.6, "resistivity_times_mean_free_path_along_best_axis_1e-16_ohm_m2": 10.3, "resistivity_times_mean_free_path_along_worst_axis_1e-16_ohm_m2": 11.4}, "structure": {"cell": {"a": 5.33, "c": 13.374}, "sites": [["Na", "6c", 0, 0, 0.3728], ["Au", "3a", 0, 0, 0], ["Zn", "9d", 0.5, 0, 0.5]], "relaxed_in": "r²SCAN", "starting_structure": "a calculated one from the Alexandria database"}, "ground_state": {"method": "r²SCAN", "program": "dft", "energy_above_hull_meV_per_atom": 33, "magnetic_order": "none"}, "notes_on_the_results": {"notes": ["The plasma frequency is 6.60 eV in the ab plane and 6.34 along c, with a root mean square of 6.52. On their own k-mesh, these sums have 0.43 states per eV and atom at the Fermi level.", "The resistivity times λ is 10.3 × 10⁻¹⁶ Ω m² in the ab plane and 11.4 along c, with a harmonic mean of 10.6.", "The remaining notes are on the crystal's structure and ground state.", "The crystal lies 33 meV per atom above another structure of this formula, one built by analogy with a form of Na₂PtZn₃, in space group P6_3/mmc."]}, "run_times": {"this_property": ["r²SCAN single point with band energies, 2 runs (6 atoms, 432 k-points): 15 s (bands at 85 k-points) and 18 s (bands at 198 k-points) on 4 vCPUs (Intel Xeon).", "r²SCAN single point with band energies (6 atoms, 432 k-points, bands at 320 k-points): 5 s on 16 vCPUs (AMD EPYC).", "BoltzTraP2, band interpolation and Boltzmann transport, 2 runs (6 atoms, 4 bands): 10 s (198 irreducible k-points) and 12 s (85 irreducible k-points) on 4 vCPUs (Intel Xeon).", "Together these used 5.0 vCPU-minutes."]}}